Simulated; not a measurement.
{"formula": "Ca2SiB2O7", "space_group": "P-42_1m", "property": "point defect", "of": {"defect": "Li on Ca's site"}, "method": {"name": "DD-RSH-CAM supercell at one k-point, with the atoms held where r²SCAN left them after a search in PBEsol, and corrected for its size", "program": "VASP 6.6.1, with our DFT code for the band gap and the permittivities, and pydefect 0.10.1 for the correction", "known_error": "Four deep acceptors' levels were 0.4 to 1.2 eV deeper than measured."}, "notes": ["Charges from +3 to −1 were calculated, in a supercell of 96 atoms whose images lie 10.0 Å apart. There, at one mean-value k-point, away from Γ, VASP relaxed 15 defect structures with PBEsol, and then, with r²SCAN, the best at each charge that the defect held. A relaxation stops, often at its first step in the second functional, once it is predicted to gain under 4 meV more in the first or 8 meV in the second, and that gain is counted. One that runs out of steps may have up to 50 meV left. The size correction (after Kumagai and Oba) uses a static permittivity of 7.6 to 9.4 by axis.", "VASP then ran DD-RSH-CAM on four of the defect's structures and on the perfect cell, with the atoms held. Those are the states that were stable in r²SCAN or might become so, and the hybrid hasn't tested any other charge. The valence-band top is the perfect cell's highest level, moved by r²SCAN's step from its k-point to the true top, and the gap of 9.8 eV is DD-RSH-CAM's by our DFT code. DD-RSH-CAM's share of exact exchange falls from 100% at short range to 33% at long range, which is the inverse of the crystal's electronic permittivity, and is half way between at 0.3 Å.", "This Li has no valence electron left to give once the defect's charge is −1, so at +1 the further holes are on the host's atoms. Only the nearest neighbours are listed, so longer bonds may be left out.", "The remaining notes are on the crystal's structure and ground state.", "The gap in r²SCAN is typically 20 to 30% too narrow, by our tests."], "caution": "Some of these results are doubtful; see the notes after them.", "values": {"host_band_gap_eV": 9.78, "stable_charges": [1, 0, -1], "further_charges_may_be_stable": true, "transition_levels": [{"charges": "+1/0", "above_valence_band_eV": 1.4, "below_conduction_band_eV": 8.38}, {"charges": "0/-1", "above_valence_band_eV": 2.85, "below_conduction_band_eV": 6.93}]}, "structure": {"cell": {"a": 7.103, "c": 4.806}, "sites": [["Ca", "4e", 0.1604, 0.6604, 0.4895], ["Si", "2a", 0, 0, 0], ["B", "4e", 0.3671, 0.8671, 0.0381], ["O", "2c", 0, 0.5, 0.8413], ["O", "4e", 0.3559, 0.8559, 0.7513], ["O", "8f", 0.0788, 0.1763, 0.813]], "relaxed_in": "r²SCAN", "starting_structure": "a measured one from the Crystallography Open Database"}, "ground_state": {"method": "r²SCAN", "program": "our DFT code", "energy_above_hull_meV_per_atom": 0, "magnetic_order": "none"}, "notes_on_the_results": {"notes": ["As the Fermi level rises through the gap, the defect's charge goes from +1 to 0, then −1. (+1/0) lies 1.40 eV above the valence-band top and 8.38 eV below the conduction-band bottom. (0/−1) lies 2.85 eV above the valence-band top and 6.93 eV below the conduction-band bottom.", "Counting from the valence-band top, the study from r²SCAN's energies, in HSE06's gap of 7.7 eV, has (0/−1) at 2.01 eV. That puts (0/−1) 5.71 eV below HSE06's conduction-band bottom. That study's energy at a charge of 0 isn't plain r²SCAN's, whose self-interaction tends to spread a carrier. The trapped hole's energy is taken from its orbital, as calculated in the same structure without that carrier.", "At a charge of −1, it has 6 O at 2.00 to 2.62 Å, where Ca had 8 O at 2.33 to 2.58 Å (of which 2 O are now 2.85 Å away), and lies 0.3 Å off the site. At a charge of 0, with one unpaired electron and 83% of the atoms' spin on one O, it has 6 O at 1.93 to 2.76 Å, where Ca had 8 O at 2.33 to 2.58 Å (of which 2 O are now 2.72 to 3.11 Å away), and lies 0.5 Å off the site. At a charge of +1, it has 5 O at 1.97 to 2.52 Å, where Ca had 8 O at 2.33 to 2.58 Å (of which 3 O are now 2.81 to 2.90 Å away), and lies 0.5 Å off the site, and one O atom has moved 1.1 Å off its site, and two O have formed a bond of 1.49 Å.", "At a charge of +1, DD-RSH-CAM leaves a force of 1.7 eV/Å, net of any in the perfect cell, on an atom, so that state might gain up to some tenths of an eV by relaxing. With self-interaction taken out, the study in r²SCAN traps a hole 2.01 eV from the valence-band top, at a charge of 0. Methods can differ by half an eV or more on such a carrier, even on one structure.", "No starting structure put a second hole into the first one's distortion, so a state with two may lie lower than any here, which would deepen its level or add one.", "In the study in r²SCAN, the last hole at a charge of +1 is bound hardly more deeply, if at all, than one that traps itself in the perfect crystal, which gains 1.10 eV with its self-interaction avoided. So it may belong or pass to the host, and that charge may not be stable. In our tests on nine oxides of Zn, Cd or main-group metals, DD-RSH-CAM's gap was always wider than the measured one, by 0.7 eV on average. So this gap may be too wide, and levels may lie nearer one edge or both than is given."]}, "run_times": {"this_property": ["Our DFT code, r²SCAN DFPT permittivity and Born charges with their ground state (24 atoms, 48 k-points, further k-points of its own for the field's response): 13 s on 16 vCPUs (AMD EPYC).", "Our DFT code, RPA@r²SCAN dielectric matrix at one q-point with its ground state (24 atoms, 2 k-points, 1,011 empty bands, 150 eV screening cutoff): 22 s on 16 vCPUs (Intel Xeon).", "Our DFT code, DD-RSH-CAM single point (24 atoms, 36 k-points): 69 s on 16 vCPUs (Intel Xeon Platinum 8259CL).", "Our DFT code, DD-RSH-CAM's screened stand-in single point with band energies (24 atoms, 36 k-points, bands at 1 k-point): 77 s on 16 vCPUs (Intel Xeon).", "Our DFT code, r²SCAN single point (24 atoms, 48 k-points): 16 s on 4 vCPUs (Intel Xeon).", "Our DFT code, HSE06 single point with band energies (24 atoms, 36 k-points, bands at 1 k-point): 24 s on 16 vCPUs (AMD EPYC).", "Our DFT code, r²SCAN single point with band energies (24 atoms, 108 k-points, bands at 4 k-points): 21 s on 4 vCPUs (Intel Xeon).", "Our DFT code, r²SCAN DFPT Γ-point phonons, permittivity and Born charges with their ground state (24 atoms, 48 k-points, further k-points of its own for the field's response): 52 s on 16 vCPUs (AMD EPYC).", "pydefect, finite-size charge corrections, 24 runs: 1 to 4 s each on 4 vCPUs, summing to 44 s.", "Its runs, timed or not, include those on the perfect crystal, and the semilocal search for the defect's structures."]}}